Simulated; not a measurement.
{"fragment": "I", "formula": "I", "covered_by": "(Cp)*, 7 in the cell, or 3.9 a nm²", "abbreviations": {"Cp": "cyclopentadienyl, C5H5"}, "face": "C54-TiSi₂(111)", "about": "Part of a network of reactions for the thermal atomic layer deposition of TiSi2 on itself. The slab was cut from the crystal at rev-vdW-DF2's lattice (a = 4.805, b = 8.267, c = 8.541 Å), and is 6.9 Å thick, with its lowest 42% of atoms held and Si outermost. In rev-vdW-DF2 it had the lowest surface energy of 26 endings of 9 low-index faces that aren't polar, each in its smallest cell, at chemical potentials midway between those of the film's equilibria with its two neighbouring solids. In rev-vdW-DF2's tests of this slab with Cl, CO and an adatom, a finer k-mesh than the energies' moved an energy of adsorption by up to 0.01 eV (1.1%), a wider cell (where the site was the same) by 0.006 eV (0.5%), and more held layers by 0.04 eV (3.5%), where the percentages are of those energies' mean size. The film is taken to be this form of the crystal, though it may grow in another, or be amorphous.", "method": "Plane-wave PAW DFT in our DFT code. rev-vdW-DF2 made the structures and vibrations, from starts that learned potentials proposed, and r²SCAN+rVV10, optB88-vdW and RPBE are single points on those structures. optB88-vdW is close kin to rev-vdW-DF2, so their agreement shows little. RPBE has no dispersion, so it binds large fragments too weakly, to the slab and to each other. A star marks what is adsorbed. Energies are electronic, with no zero-point energy unless they say so. PET-MAD ran with D3 dispersion. The slab is Ti32Si64, with its lowest 40 atoms held, in a cell of 1.82 nm² by 25 Å, with a dipole correction. Its k-mesh is 2×2 shifted for structures and 2×2 shifted for energies, which are extrapolated from a Gaussian smearing of 0.2 eV. Each energy had a search for lower electronic states. rev-vdW-DF2's also tested for a magnet, and the other methods have spin only where it found one. In a bond or a structure the slab's atoms are marked (s) and the layer's (l), and z is from the slab's highest atom under the layer alone. Atoms count as bonded within 1.22 times the sum of their covalent radii plus 0.1 Å, and hollows of different stacking aren't told apart. Wavenumbers are with the slab held still, so by the reduced mass the stretch of a bond to one of its atoms is too low, by up to about half where that atom is much the lighter. The layer is held still too, so the stretch of a heavy atom's bond to one of its light atoms can be several times too low. The layer's copies are spectators, and whatever the equation names is added to them. Every structure has that same count, which stay whole on the slab but are arranged anew, and its energy is taken against the layer alone, as its own search arranged it, which needn't be the lowest way. What is added can squeeze the spectators into the rest of a small cell, which can cost more than on a wide face at this coverage. Only a metal atom that is added, bare or in a complex, may bond to spectators, and not if one of its ligands is their like. Any other bond to one counts as another species, and so as another step. Whether such a layer would form, or last at a process's temperature, isn't tested here.", "the_layer_alone_in_rev-vdW-DF2": {"copies_by_their_bonds": {"C to 1 Si": 6, "C to 1 Si and 1 Ti; H to 1 Ti": 1}}, "known_errors": ["Against 9 binding energies of H, O and small molecules on Ru, Rh and Ir, derived from measurements, the mean absolute error was 0.33 eV (29% of the mean size) in rev-vdW-DF2, 0.49 (43%) in r²SCAN+rVV10, 0.33 (29%) in optB88-vdW and 0.29 (25%) in RPBE. In rev-vdW-DF2, all of them were too strong. RPBE's error is mostly that of NH₃ and two alkanes, which it binds too weakly or not at all. In rev-vdW-DF2, 7 differences between them of over 0.2 eV (0.61 on average) were 25% off, and 100% had the right sign. So rev-vdW-DF2 missed our pass mark (0.2 eV and 25%, with differences under 50% off and 85% right in sign). Trends between faces are barely tested. No measured case had a halogen, a precursor or a large ligand, or was on Mo or a compound.", "That check is of clean faces. Among spectators only two values were checked, water's binding among O on Ru and CO's barrier to burning among O on Rh (with 0.44 of a layer, against the measured 0.5), and the mean absolute error was 0.18 eV (20% of the mean size) in rev-vdW-DF2, 0.33 (37%) in r²SCAN+rVV10, 0.18 (21%) in optB88-vdW and 0.27 (30%) in RPBE. These are too few for a pass.", "A lower arrangement may exist. A fragment that is no step's reactant has seldom had such a start.", "Of 161 random states and tops on covered faces, a search twice as long from another seed found one lower by over 0.1 eV for 29 (18%), by 1.12 eV at most, and only a higher one for 25. It found one for 1 of the 2 that had none.", "In 14 random cases with no spin in the narrower cells, VASP's r²SCAN+rVV10 gave the saddles' heights over their two ends within 0.008 eV of this program's on average (1.0% of their mean size), and 0.04 eV at worst."], "search": "The learned potential PET-MAD relaxed 72 starts, and then 32 changes to the lowest. Some were set aside, as it bonded to a spectator (9 starts); a spectator rose out of contact with the slab (6 starts); one of the slab's atoms left its site (4 starts); two spectators came within bonding distance (1 start). Another learned potential relaxed the lowest again. DFT relaxed 4 of the proposed structures.", "reaction": "I(g) → I*", "its_energy_eV": {"covered": {"rev-vdW-DF2": -2.14, "r²SCAN+rVV10": -2.01, "optB88-vdW": -2.12, "RPBE": -1.48, "range": "0.66 eV, 34% of their mean size (0.13 eV without RPBE)", "signs": "agree"}, "clean": {"rev-vdW-DF2": -2.46, "r²SCAN+rVV10": -2.45, "optB88-vdW": -2.44, "RPBE": -1.97}}, "rise_from_the_clean_face_eV": {"rev-vdW-DF2": 0.32, "r²SCAN+rVV10": 0.44, "optB88-vdW": 0.32, "RPBE": 0.49, "range": "0.17 eV, 43% of their mean size (0.12 eV without RPBE)", "signs": "agree"}, "in_rev-vdW-DF2": {"bonded": "I to 1 Si and 2 Ti", "bonded_on_the_clean_face": "I to 1 Si and 1 Ti", "bonds_to_the_slab_Å": {"I1–Si(s)": [2.69], "I1–Ti(s)": [2.8, 2.96]}, "bader_charge_e": -0.39, "work_function_eV": {"the_layer_alone": 4.3, "with_it": 4.32}, "wavenumbers_cm-1": "87 107 124", "to_the_nearest_spectators_Å": ["I1–C(l) 3.34", "I1–C(l) 3.38", "I1–H(l) 3.51"], "structure_Å": "I1 0.00 0.00 0.76; Ti(s) -0.42 1.21 -1.92; Ti(s) 1.55 -1.11 -1.29; Si(s) -0.61 -2.53 0.08; C(l) 1.27 -2.70 2.27; C(l) -0.77 1.70 3.58; H(l) 3.18 0.45 2.16"}, "notes": ["Some of the clean face's values are from a cell of another width."], "notes_on_the_results": {"doubts": ["I*, with the layer, moves an atom of the slab by about 1.17 Å, so it doesn't simply lie on the face as that was cut."]}, "run_times": ["a search for a fragment's layers with the learned potential PET-MAD (216 atoms): 9,488 s on 16 vCPUs (AMD EPYC).", "anneals by molecular dynamics, and relaxations with a learned potential, and not DFT (166 atoms): 108 s on one shared H100.", "relaxations with a learned potential, and not DFT, 2 runs (166 to 167 atoms): 2 to 3 s each on one shared H100.", "rev-vdW-DF2 relaxation of a slab in our DFT code, 9 runs (166 to 167 atoms): 308 to 634 s each on 16 vCPUs (AMD EPYC).", "rev-vdW-DF2 single point on a slab in our DFT code, with a search for lower electronic states, 3 runs (166 to 167 atoms): 70 to 593 s each on 16 vCPUs (AMD EPYC, Intel Xeon).", "a search for a fragment's poses with the learned potential PET-MAD (97 atoms): 75 s on 16 vCPUs (Intel Xeon).", "a search for a fragment's poses among spectators with the learned potential PET-MAD (167 atoms): 1,439 s on 16 vCPUs (Intel Xeon).", "r²SCAN+rVV10 single point on a slab in our DFT code, with a search for lower electronic states, 2 runs (166 to 167 atoms): 147 to 185 s each on 16 vCPUs (AMD EPYC, Intel Xeon).", "optB88-vdW single point on a slab in our DFT code, with a search for lower electronic states, 2 runs (166 to 167 atoms): 44 to 52 s each on 16 vCPUs (AMD EPYC).", "RPBE single point on a slab in our DFT code, with a search for lower electronic states, 2 runs (166 to 167 atoms): 37 to 40 s each on 16 vCPUs (AMD EPYC).", "rev-vdW-DF2 force constants of an adsorbate by finite differences in our DFT code (167 atoms): 148 s on 16 vCPUs (AMD EPYC)."]}